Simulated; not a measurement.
{"material": "amorphous Si₇₂Ca₁₇B₁₁ oxynitride with 59% N", "nominal_atomic_percent": {"B": 4.64, "Ca": 7.17, "N": 34.11, "O": 23.71, "Si": 30.37}, "how_its_cells_were_made": "The learned potential PET-MAD-S 1.6 cooled 6 melts of about 100 atoms (starting temperature 3900 to 4300 K) at 110 to 120 K/ps, with its pressure corrected to DFT's, to 45% of their starting temperature, and then to 300 K in a few ps. VASP, in r²SCAN+rVV10 without spin, then relaxed each glass's atoms and volume at 0 K. Springs kept the hot anions from pairing. So fast a quench leaves more disorder than a real glass has, and the composition may really crystallise or unmix.", "cell": "Number 6 of 6. One cell's values scatter about the glass's.", "atoms_in_the_cell": {"B": 5, "Ca": 7, "N": 33, "O": 23, "Si": 29}, "structure": {"method": "A learned potential's quench, last relaxed in r²SCAN+rVV10 by our DFT code.", "cubic_cell_side_angstrom": 10.508, "positions_angstrom": {"B": [[5.65, 6.49, 8.12], [10.41, 10.01, 6.82], [10.0, 3.12, 1.51], [10.36, 7.35, 10.03], [4.23, 4.85, 9.47]], "Ca": [[4.58, 6.85, 3.53], [3.75, 10.14, 5.07], [1.04, 5.54, 2.89], [8.08, 7.84, 8.53], [9.33, 9.78, 1.65], [0.93, 4.85, 9.87], [0.73, 8.57, 4.49]], "N": [[8.88, 2.07, 1.67], [10.29, 6.61, 8.8], [0.02, 8.63, 6.69], [5.61, 4.28, 2.85], [5.01, 5.23, 8.31], [8.22, 5.44, 2.28], [2.98, 3.88, 3.65], [5.55, 7.72, 1.46], [9.52, 0.04, 7.9], [5.4, 3.75, 5.58], [5.69, 7.55, 9.13], [7.0, 3.75, 0.45], [0.67, 0.48, 6.0], [1.84, 1.03, 3.38], [7.7, 2.95, 4.13], [7.56, 1.66, 6.7], [2.67, 0.87, 0.57], [0.72, 3.38, 2.1], [4.83, 5.21, 0.27], [0.68, 6.9, 0.65], [3.13, 8.37, 0.15], [9.47, 0.45, 3.73], [9.48, 3.95, 0.28], [7.41, 5.87, 4.47], [5.22, 10.13, 10.33], [6.87, 0.37, 2.93], [0.61, 2.73, 4.79], [3.04, 4.17, 9.3], [5.05, 2.09, 1.14], [6.15, 6.48, 6.75], [1.44, 9.83, 9.03], [4.12, 10.14, 2.31], [9.53, 8.59, 10.14]], "O": [[5.22, 0.57, 6.19], [7.49, 9.74, 5.44], [2.56, 7.33, 8.07], [7.94, 8.33, 3.18], [10.08, 2.64, 7.36], [1.37, 9.35, 1.98], [4.04, 1.71, 8.94], [7.48, 6.3, 10.39], [3.95, 9.4, 8.15], [2.55, 7.17, 2.59], [1.04, 6.22, 6.31], [3.6, 5.76, 6.01], [8.86, 6.64, 6.62], [5.45, 8.76, 4.22], [6.67, 9.75, 7.94], [1.4, 2.17, 9.18], [2.34, 2.64, 6.95], [2.75, 8.11, 5.41], [10.4, 0.55, 10.47], [10.01, 6.94, 3.73], [4.74, 1.81, 3.81], [7.77, 4.27, 6.6], [8.24, 1.88, 9.3]], "Si": [[4.57, 8.99, 1.01], [5.4, 9.27, 8.85], [5.28, 0.98, 2.52], [0.34, 1.05, 4.38], [6.68, 0.17, 6.53], [8.87, 1.62, 7.81], [8.45, 6.76, 3.4], [4.29, 1.12, 10.44], [2.71, 8.69, 8.98], [10.38, 7.04, 7.18], [0.85, 2.23, 6.4], [2.46, 0.12, 2.08], [10.22, 9.82, 9.28], [4.54, 3.44, 4.02], [5.47, 3.82, 1.16], [8.27, 2.68, 0.18], [1.44, 0.78, 9.97], [6.89, 9.39, 3.96], [8.24, 1.52, 3.21], [5.82, 6.68, 0.19], [2.81, 2.75, 8.53], [7.25, 4.5, 3.4], [8.15, 5.02, 0.65], [7.07, 3.03, 5.78], [4.97, 5.09, 6.6], [1.69, 2.84, 3.41], [7.59, 5.82, 6.13], [2.52, 6.92, 6.47], [1.91, 7.84, 1.27]]}}, "density": {"method": "The volume that VASP's r²SCAN+rVV10 gave after the learned potential's quench.", "known_error": "It was 4% from the measured density (root mean square) in 45 oxide glasses and dense films.", "g_per_cm3": 2.83}, "thermal_conductivity": {"method": "Calculated by the harmonic theory of Allen and Feldman, in r²SCAN+rVV10 without spin, by our plane-wave PAW DFT code. That relaxed the cell's atoms again at its volume, to 0.003 eV/Å, and found its force constants by perturbation theory, at 500 eV and Γ. They were interpolated to 4×4×4 wavevectors, with the long-ranged forces of the Born charges. A mode's diffusivity sums its couplings to the others by the heat flux, and we gave that sum's delta function a Gaussian's standard deviation of 1.7 meV, which is four spacings of the lower half of the modes. The modes have Bose–Einstein statistics, and the structure is frozen at every temperature. Anharmonicity, the long free paths of sound waves, any electrons' heat and a film's interfaces are left out.", "known_error": "It usually reads low, and it failed its check on films. For about 55 bulk oxide glasses at room temperature, it gave a median 0.8 of the measured value, and 0.65 to 1.1 for eight in ten. About a quarter of those were measured as diffusivities, which we multiplied by our own heat capacities. For 19 oxide and nitride films the median was 0.8 too, but that range was 0.5 to 1.6, and it predicted the changes between one laboratory's films no better than assuming none. In–Zn and In–Ga–Zn oxides read 0.45 to 0.75, and no oxide of Hf or Zr could be checked. Other temperatures are nearly unchecked, and the cold values can be much lower still, as Si₃N₄'s was at 100 K.", "at_300_k_w_per_m_k": 1.01, "along_x_y_and_z_at_300_k_w_per_m_k": [0.993, 0.974, 1.06], "by_temperature_w_per_m_k": {"100 K": 0.425, "150 K": 0.64, "200 K": 0.799, "250 K": 0.918, "300 K": 1.01, "400 K": 1.13, "500 K": 1.21, "600 K": 1.26}}, "dielectric_response": {"method": "Perturbation theory in r²SCAN+rVV10 by our DFT code, on a shifted 2×2×2 mesh, with the ions' part from the harmonic modes at Γ. One soft mode can dominate that part in a cell.", "known_error": "These weren't themselves checked against measurements. In 356 oxide cells both constants were a median 2% above those of a method in VASP, whose static constant erred by about 25% against measured oxides. That one was 1.6 to 1.8 times too high for five of nine films with much La or Zr, and only 0.4 to 0.6 of the four highest measured constants, those of Nb₂O₅, SrTa₂O₆, LaLuO₃ and a bismuth borate.", "electronic_dielectric_constant": 3.36, "static_dielectric_constant": 8.32, "mean_born_charges_e": {"B": 1.9, "Ca": 2.46, "N": -2.26, "O": -1.9, "Si": 3.15}}, "run_times": ["r²SCAN+rVV10 relaxation, perturbation theory with a field and Allen–Feldman sums in our DFT code (97 atoms): 347 s on 16 vCPUs (AMD EPYC)."]}